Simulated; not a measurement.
{"formula": "Ta6FeAs2", "space_group": "P-62m", "property": "plasma frequency and Fermi velocity", "method": {"name": "r²SCAN", "program": "The DFT code and BoltzTraP2 26.3.1", "known_error": "In our tests on 28 metals, its plasma frequencies missed the measured ones by 13% in the median and were mostly too high, most of all in the magnets Fe and FeSn, at 1.7 and 2.6 times the measured."}, "notes": ["BoltzTraP2 interpolated the bands from 168 irreducible k-points. The sums over the Fermi surface are at 300 K, without spin–orbit coupling. The plasma frequency is Drude's, unscreened. All electrons are taken to have one mean free path λ, which isn't calculated. Correlations that make electrons heavier are left out.", "These are the figures of the magnetic order that is given, and can change much with that order.", "The remaining notes are on the crystal's structure and ground state.", "r²SCAN puts the magnetic metals Cr, Fe and Co too low in energy beside many of their compounds, so one that has been made can seem unstable, most of all where that element is among its competing phases."], "caution": "The crystal's structure or ground state is in some doubt; see the notes after the results.", "structure": {"cell": {"a": 7.052, "c": 3.414}, "sites": [["Ta", "3f", 0.4086, 0, 0], ["Ta", "3g", 0.7516, 0, 0.5], ["Fe", "1a", 0, 0, 0], ["As", "2d", "1/3", "2/3", 0.5]], "relaxed_in": "r²SCAN", "starting_structure": "a calculated one from the Alexandria database"}, "values": {"plasma_frequency_eV": 3.14, "rms_fermi_velocity_1e5_m_per_s": 3.16, "resistivity_times_mean_free_path_1e-16_ohm_m2": 16.7, "lowest_plasma_frequency_eV": 2.93, "highest_plasma_frequency_eV": 3.51, "resistivity_times_mean_free_path_along_best_axis_1e-16_ohm_m2": 14.0, "resistivity_times_mean_free_path_along_worst_axis_1e-16_ohm_m2": 18.4}, "ground_state": {"method": "r²SCAN", "program": "dft", "energy_above_hull_meV_per_atom": 76, "magnetic_order": "antiferromagnetic", "kind_of_order_is_decided_in_this_method": false}, "notes_on_the_results": {"notes": ["The plasma frequency is 2.93 eV in the ab plane and 3.51 along c, with a root mean square of 3.14. On their own k-mesh, these sums have 0.61 states per eV and atom at the Fermi level.", "The resistivity times λ is 18.4 × 10⁻¹⁶ Ω m² in the ab plane and 14.0 along c, with a harmonic mean of 16.7.", "The remaining notes are on the crystal's structure and ground state.", "The magnetic order is undecided, since the lowest states are too close to rank with confidence. DFT often gives a metal weak moments that the real one lacks, so this one's may not be real."]}, "run_times": {"this_property": ["r²SCAN single point with band energies, 5 runs (18 atoms, 392 k-points, spin-polarised): from 67 s (bands at 32 k-points) to 3.6 min (bands at 320 k-points) on 16 vCPUs (AMD EPYC), summing to 11 min.", "BoltzTraP2, band interpolation and Boltzmann transport, 3 runs (18 atoms, 22 bands): from 5 s (32 irreducible k-points) to 8 s (168 irreducible k-points) on 4 vCPUs (AMD EPYC), summing to 19 s.", "Together these used 2.9 vCPU-hours."]}}